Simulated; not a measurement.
{"formula": "Ag3O4", "space_group": "P2_1/c", "property": "band gap", "method": {"name": "HSE06, without phonons or spin–orbit coupling", "program": "dft", "known_error": "In our tests HSE06 left no gap in two magnets that are measured to have one of about 1 eV or more."}, "notes": ["The calculation keeps the crystal's symmetry, so it could miss a gap that needs orbitals or charges to order, or atoms to pair.", "The remaining notes are on the crystal's structure and ground state.", "Without a U, r²SCAN can turn an insulating oxide or halide with moments into a metal.", "r²SCAN can give a metal moments that are too large, or that the real one lacks, and can choose the wrong order."], "caution": "Some of these results are doubtful; see the notes after them.", "values": {"band_gap_eV": 0.0, "sizes_of_the_largest_moments_within_atomic_spheres_μB": {"Ag": 0.23, "O": 0.14}}, "structure": {"cell": {"a": 3.629, "b": 9.211, "c": 5.679, "beta": 105.58}, "sites": [["Ag", "2a", 0, 0, 0], ["Ag", "4e", 0.2857, 0.1411, 0.5489], ["O", "4e", 0.0472, 0.19, 0.8291], ["O", "4e", 0.476, 0.0466, 0.2732]], "relaxed_in": "r²SCAN", "starting_structure": "a measured one from the Crystallography Open Database"}, "ground_state": {"method": "r²SCAN", "program": "dft", "energy_above_hull_meV_per_atom": 45, "band_gap_eV": 0.0, "magnetic_order": "ferromagnetic", "kind_of_order_is_decided_in_this_method": false}, "notes_on_the_results": {"notes": ["It isn't counted as a half-metal in HSE06: the minority spin has a gap of 1.44 eV, but the Fermi level lies at or beyond its upper edge.", "HSE06's run for the gap ends with other moments than the ground state's: the net moment per formula unit goes from 0.63 to 0.95 μB.", "The remaining notes are on the crystal's structure and ground state.", "The magnetic order is undecided, since the lowest states are too close to rank with confidence."]}, "run_times": {"this_property": ["HSE06 single point with band energies (14 atoms, 105 k-points, bands at 8 k-points, spin-polarised): 11 min on 16 vCPUs (AMD EPYC).", "PBEsol+U single point (14 atoms, 12 k-points, spin-polarised): 6 s on 4 vCPUs (AMD EPYC).", "HSE06 single point (14 atoms, 105 k-points, spin-polarised): 3.8 min on 16 vCPUs (AMD EPYC).", "Together these used 3.9 vCPU-hours."]}}